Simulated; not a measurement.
{"formula": "Sm2Cr2C3", "space_group": "C2/m", "property": "orbital make-up of the electronic states", "method": {"name": "r²SCAN, with Löwdin's projections of the states", "program": "our DFT code", "known_error": "In our tests on 61 crystals, our DFT code and VASP agreed within 0.05 eV on a centre and 1 point on a share nine times in ten, but another choice of orbitals often changes a share by 10 to 60% of itself, and typically moves a centre by 0.1 eV, or by 0.3 for an early metal's d and 0.7 for a metal's p."}, "notes": ["Our DFT code projects the states on free atoms' orbitals, made orthogonal by Löwdin's method, and our own script averages over energy, so counts and shares are approximate.", "A shell's centre is the mean energy of the middle 80% of its filled states, over all its element's atoms, and its marks are the means around their 10% and 90% points. Its count includes its share of the bonds, so a formally empty shell has one too.", "Energies are from the Fermi level, and states are counted down to −17 eV. A shell may have gaps between its marks, so its centre is a mean and needn't be a level. Weight in a distant band can pull a mark far out, and the centre too.", "Densities of states are of both spins, and are converged to about 5%, except beside narrow peaks and in dips. Those at the Fermi level are averaged over about 0.1 eV, so beside a steep edge they take in its tail.", "The rest of the states lies in shells that aren't named, such as most elements' outer s, or in no orbital, as between the atoms. Most metals' empty p shells aren't projected on, so their neighbours' counts and shares take in part of that weight.", "The d shell of Sm is wide enough to take in part of the neighbours' states, so its weight in the filled states and at the Fermi level can be too high.", "The remaining notes are on the crystal's structure and ground state.", "Sm is calculated as trivalent, with its 4f electrons held in the core, so their moment and levels are left out. Its PAW file is pslibrary's, regenerated with an added f projector that was set by agreement with VASP.", "r²SCAN puts the magnetic metals Cr, Fe and Co too low in energy beside many of their compounds, so one that has been made can seem unstable, most of all where that element is among its competing phases.", "r²SCAN can give a metal moments that are too large, or that the real one lacks, and can choose the wrong order."], "values": {"filled_shells": {"Sm 5d": {"electrons_per_atom": 2.1, "centre_eV": null, "lower_mark_eV": null, "upper_mark_eV": -0.5}, "Cr 3d": {"electrons_per_atom": 5.0, "centre_eV": -2.72, "lower_mark_eV": null, "upper_mark_eV": -0.5}, "C 2p": {"electrons_per_atom": 3.2, "centre_eV": -3.52, "lower_mark_eV": -4.9, "upper_mark_eV": -2.0}}, "states_at_the_fermi_level_per_eV_per_atom": 0.49, "mean_states_per_eV_per_atom_in_ranges_from_the_fermi_level": {"−1.5 to 0 eV": 0.57, "−0.3 to 0 eV": 0.48, "0 to 0.3 eV": 0.57, "0 to 1.5 eV": 0.57}, "shares_at_the_fermi_level_percent": {"Cr 3d": 61, "Sm 5d": 27, "C 2p": 8, "the rest": 4}, "states_at_the_fermi_level_per_eV_per_atom_of_its_element": {"Sm 5d": 0.46, "Cr 3d": 1.03, "C 2p": 0.092}}, "structure": {"cell": {"a": 10.396, "b": 3.475, "c": 5.672, "beta": 105.15}, "sites": [["Sm", "4i", 0.3973, 0, 0.6812], ["Cr", "4i", 0.1578, 0, 0.896], ["C", "2a", 0, 0, 0], ["C", "4i", 0.2929, 0, 0.2177]], "relaxed_in": "r²SCAN", "starting_structure": "a calculated one from the Materials Project"}, "ground_state": {"method": "r²SCAN", "program": "our DFT code", "energy_above_hull_meV_per_atom": 10, "magnetic_order_without_4f_moments": "antiferromagnetic"}, "notes_on_the_results": {"notes": ["Part of Sm 5d lies far down, among the s bands, which pull its lower mark down to −9.2 eV, and can pull its centre too, which comes out at −3.04 eV, so neither is given as a value.", "Part of Cr 3d lies far down, among the s bands, which pull its lower mark down to −6.5 eV, so that isn't given as a value.", "Within 1.5 eV of the Fermi level the density of states, per eV and atom and averaged over about 0.1 eV, is highest (0.88) at −1.20 eV. It stays above half of that from −1.38 to −0.63 eV. Within 1.5 eV of the Fermi level it is lowest (0.13) at the lower end of that range."]}, "run_times": {"this_property": ["Our DFT code, r²SCAN single point with density of states (14 atoms, 11×11×11 k-mesh, 20×20×20 k-mesh for the density of states, spin-polarised): 4.4 min on 16 vCPUs (AMD EPYC)."]}}